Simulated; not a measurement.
{"formula": "La2ScPt3Sn4", "space_group": "P-4m2", "property": "relaxed structure and formation energy", "method": {"name": "r²SCAN", "program": "our DFT code", "known_error": "On alloys and other crystals with few anions or none in our tests, it missed measured formation enthalpies by 0.05 eV per atom and volumes by 1.5% on average. Its competing phases and elements may have used any of our builds. Put on one zero, their energies agreed within 0.13 meV per atom in nine of ten, but about one magnetic run in fifty ended in another state."}, "notes": ["A learned potential took the relaxation's first steps, and DFT finished it. No distortion of lower symmetry was looked for, except any that an order of spins or orbitals brings, so the crystal may be unstable against one.", "The values with spin–orbit coupling rest on a further run, with no atom moved. All the others leave it out. In our tests on six compounds, our DFT code and VASP differed by 0.01 eV per atom on average in the coupling's effect on the formation energy.", "The hull is built from a list of measured and predicted phases of these elements, in the same method. Most of those were relaxed by a learned potential and then loosely by DFT, which in a few left the potential's cell as it was.", "In our tests the cohesive energies of 22 transition metals missed by 0.4 eV per atom on average, and a compound carries its elements' errors in proportion.", "The states at the Fermi level are averaged over about 0.1 eV.", "A label such as Pt1 counts that element's sites, in the structure's order.", "Our list of phases has no other structure of this formula, so none was compared.", "r²SCAN puts grey tin, the reference for Sn, about 0.1 eV per atom too far below white tin, the metal (against the real difference in Mehl et al., arXiv:2010.07168). So a metal's formation energy can be about 0.1 eV too high for each Sn atom, as our fit to measured intermetallics also finds, with a wide scatter. That changes its energy above the hull only where elemental Sn is a competing phase."], "values": {"formation_energy_eV_per_atom": -0.966, "energy_above_hull_meV_per_atom": 94, "cohesive_energy_eV_per_atom": 5.16, "band_gap_eV": 0.0, "states_at_fermi_level_per_eV_per_atom": 0.39, "unenhanced_sommerfeld_coefficient_mJ_per_K2_per_mol_of_atoms": 0.93, "density_g_per_cm3": 9.75, "volume_Å3_per_atom": 23.55, "magnetic_order": "none", "formation_energy_with_spin_orbit_eV_per_atom": -0.952, "band_gap_with_spin_orbit_eV": 0.0, "states_at_fermi_level_with_spin_orbit_per_eV_per_atom": 0.39, "dimensions_of_bonding": 3, "is_polar": false, "nearest_neighbours_Å": {"Pt–Sn": 2.65, "Sc–Sn": 2.83, "La–Sn": 3.42}, "neighbours": {"La": "8 Sn (4 at 3.42 and 4 at 3.61 Å), 6 Pt (4 at 3.43 and 2 at 3.79 Å) and 2 Sc at 3.79 Å", "Sc": "4 Sn at 2.83 Å, 4 Pt at 3.16 Å and 4 La at 3.79 Å", "Pt1": "4 Sn at 2.83 Å, 4 Sc at 3.16 Å and 4 La at 3.79 Å", "Pt2": "5 Sn (1 at 2.65 and 4 at 2.69 Å) and 4 La at 3.43 Å", "Sn1 and Sn2": "4 Pt at 2.69 Å, 4 Sn at 3.16 Å and 4 La at 3.61 Å [distorted cuboctahedron]", "Sn3": "3 Pt (1 at 2.65 and 2 at 2.83 Å), 2 Sc at 2.83 Å and 4 La at 3.42 Å"}, "lowest_mixture_of_other_formulas": [{"formula": "LaPtSn2", "space_group": "Immm", "share_of_atoms": 0.4, "formation_energy_eV_per_atom": -0.95, "structure_is_from": "Alexandria"}, {"formula": "LaPtSn", "space_group": "P-62m", "share_of_atoms": 0.3, "formation_energy_eV_per_atom": -1.159, "structure_is_from": "the Materials Project"}, {"formula": "ScPtSn", "space_group": "F-43m", "share_of_atoms": 0.3, "formation_energy_eV_per_atom": -1.107, "structure_is_from": "OQMD"}], "energy_above_that_mixture_meV_per_atom": 94}, "structure": {"cell": {"a": 4.47, "c": 11.787}, "sites": [["La", "2g", 0, 0.5, 0.2593], ["Sc", "1a", 0, 0, 0], ["Pt", "1b", 0.5, 0.5, 0], ["Pt", "2g", 0, 0.5, 0.6274], ["Sn", "1c", 0.5, 0.5, 0.5], ["Sn", "1d", 0, 0, 0.5], ["Sn", "2g", 0, 0.5, 0.8524]], "relaxed_in": "r²SCAN", "before_relaxation": {"source": "a calculated one from the Alexandria database", "space_group": "P-4m2", "cell": {"a": 4.483, "c": 11.868}, "sites": [["La", "2g", 0, 0.5, 0.2585], ["Sc", "1a", 0, 0, 0], ["Pt", "1b", 0.5, 0.5, 0], ["Pt", "2g", 0, 0.5, 0.6293], ["Sn", "1c", 0.5, 0.5, 0.5], ["Sn", "1d", 0, 0, 0.5], ["Sn", "2g", 0, 0.5, 0.8528]]}}, "notes_on_the_results": {"notes": ["The formation energy is relative to double hcp La, hcp Sc (ferromagnetic in r²SCAN, unlike the real metal; the moments lower that metal by about 40 meV per Sc atom), fcc Pt and grey Sn.", "The ScPtSn in the mixture lies 28 meV per atom below a measured form, which is in space group P-62c (COD 7222598).", "No lower state came from starting with parallel or opposed spins."]}, "run_times": {"relaxation_and_ground_state": ["The learned potential PET-MAD, first guess at the structure, which DFT may not use (10 atoms): 10 s on 4 vCPUs (Intel Xeon).", "Our DFT code, r²SCAN single point, 8 runs: from 13 s (10 atoms, 128 k-points, light settings) to 76 s (20 atoms, 64 k-points, spin-polarised, light settings) on 4 vCPUs (Intel Xeon), summing to 5.2 min.", "Our DFT code, r²SCAN single point (20 atoms, 64 k-points, spin-polarised, light settings): 30 s on 16 vCPUs (Intel Xeon).", "Our DFT code, r²SCAN relaxation (10 atoms, 196 k-points, 4 steps): 8 s on 16 vCPUs (AMD EPYC).", "Our DFT code, r²SCAN single point with band energies (10 atoms, 196 k-points, bands at 111 k-points): 11 s on 16 vCPUs (AMD EPYC).", "Our DFT code, r²SCAN single point with density of states (10 atoms, 147 k-points, 1,176-point k-mesh for the density of states): 16 s on 16 vCPUs (AMD EPYC).", "Our DFT code, r²SCAN+SOC single point with density of states (10 atoms, 147 k-points, 1,176-point k-mesh for the density of states): 35 s on 16 vCPUs (AMD EPYC).", "Together these used 48 vCPU-minutes."]}}